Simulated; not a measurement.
{"formula": "MnNi15As4", "space_group": "P4/mmm", "property": "magnetic ground state among collinear orders", "method": {"name": "r²SCAN", "program": "dft", "known_error": "On metals of V to Ni other than oxides and halides in our tests, it told rightly whether a magnet has a net moment or is an antiferromagnet in 82 of 96, made strong magnets' net moments 14% too large on average, and gave moments to 13 of 22 that have no magnetic order. Its competing phases and elements may have used any of our builds. Put on one zero, their energies agreed within 0.13 meV per atom in nine of ten, but about one magnetic run in fifty ended in another state."}, "notes": ["The moments are spins alone, and a site's is that within a sphere whose radius is about 0.4 of its atom's shortest bond.", "A label such as Ni1 counts that element's sites, in the structure's order.", "Moments that are too large can reverse the polarisation's sign, as they do in iron.", "In our tests r²SCAN made most magnetic metals' net moments too large, a few by over half. A weak moment can be several times too large, and even a large one may not be real."], "caution": "Some of these results are doubtful; see the notes after them.", "structure": {"cell": {"a": 3.557, "c": 17.81}, "sites": [["Mn", "1a", 0, 0, 0], ["Ni", "1c", 0.5, 0.5, 0], ["Ni", "2e", 0, 0.5, 0.5], ["Ni", "2h", 0.5, 0.5, 0.2019], ["Ni", "2h", 0.5, 0.5, 0.4001], ["Ni", "4i", 0, 0.5, 0.1002], ["Ni", "4i", 0, 0.5, 0.3002], ["As", "2g", 0, 0, 0.1975], ["As", "2g", 0, 0, 0.3996]], "relaxed_in": "r²SCAN", "starting_structure": "a calculated one from the Alexandria database"}, "values": {"magnetic_order": "ferromagnetic", "kind_of_order_is_decided_in_this_method": false, "net_moment_μB_per_formula_unit": 10.83, "magnetisation_T": 0.56, "site_moments_μB": {"Mn": 3.62, "Ni1": 0.83, "Ni2": 0.42, "Ni3": 0.46, "Ni4": 0.39, "Ni5": 0.58, "Ni6": 0.45, "As1": 0.05, "As2": 0.05}, "spin_polarisation_at_fermi_level_percent": -32, "list_of_orders": [{"order": "parallel spins", "energy_meV_per_magnetic_atom": 0}, {"order": "spins opposed in none of the Mn–Mn pairs at 3.56 Å, none at 5.03 Å and half at 17.81 Å", "energy_meV_per_magnetic_atom": 4.7}, {"order": "spins opposed in none of the Mn–Mn pairs at 3.56 Å, none at 5.03 Å and all at 17.81 Å", "energy_meV_per_magnetic_atom": 5.8}, {"order": "parallel spins with other moments on Ni", "energy_meV_per_magnetic_atom": 6.8}, {"order": "spins opposed in all of the Mn–Mn pairs at 3.56 Å, none at 5.03 Å and all at 17.81 Å", "energy_meV_per_magnetic_atom": 57}]}, "ground_state": {"method": "r²SCAN", "program": "dft", "energy_above_hull_meV_per_atom": 54}, "notes_on_the_results": {"notes": ["By their coarse meshes of k-points, the list's energies can be several meV off.", "The polarisation is averaged over about 0.1 eV, and is negative since it favours the minority spin.", "The magnetic order is undecided, since the lowest states are too close to rank with confidence. One of them has opposed spins and no net moment, and the values are for another.", "This is the lowest state found from nine collinear starts. The list's distances and energies, per magnetic atom, are from rougher runs with fewer k-points, on the structure relaxed from parallel spins. With the two compared states relaxed and with the full k-points, the best other state (spins opposed in none of the pairs at 3.56 Å, none at 5.03 Å and all at 17.81 Å) lies 3.1 meV per magnetic atom higher. The list leaves out further states, from +47 up. The atoms that count as magnetic here are all of the Mn and 1/3 of the Ni."]}}